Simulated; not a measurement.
{"formula": "KAsSe2", "space_group": "Cc", "property": "relaxed structure and ground state", "method": {"name": "LAK", "program": "VASP 6.6.1", "in_general": "The crystal is relaxed with density functional theory in VASP, a plane-wave PAW code, using LAK, a meta-GGA functional, with spin. DFT starts from a learned potential's guess (PET-MAD or PET-OMat) where that lies near the starting structure, and from the starting structure too where the guess goes far. A few collinear magnetic orders are tried wherever a moment survives, and the relaxation keeps the starting symmetry unless such an order lowers it. All this is at 0 K, for perfectly ordered crystals, without zero-point energy, spin–orbit coupling, a Hubbard U or long-range dispersion forces. VASP gives the energies, forces and stresses, and our own optimiser moves the atoms and the cell, with the stress corrected for the finite cutoff.", "caveats": ["It is sometimes given in P1, a subgroup of this structure's Cc."]}, "structure": {"cell": {"a": 7.85, "b": 10.737, "c": 12.923, "beta": 108.77}, "sites": [["K", "4a", 0, 0.0222, 0], ["K", "4a", 0.0636, 0.2798, 0.7579], ["As", "4a", 0.0124, 0.4242, 0.4391], ["As", "4a", 0.0702, 0.3455, 0.1723], ["Se", "4a", 0.3115, 0.4852, 0.2131], ["Se", "4a", 0.3484, 0.2243, -0.0026], ["Se", "4a", 0.3465, 0.0508, 0.742], ["Se", "4a", 0.3864, 0.1223, 0.4784]], "relaxed_in": "LAK", "starting_structure": "a calculated one from the Materials Project", "before_relaxation": {"space_group": "Cc", "cell": {"a": 7.836, "b": 10.796, "c": 12.763, "beta": 107.81}, "sites": [["K", "4a", 0, 0.014, 0], ["K", "4a", 0.0596, 0.2744, 0.7615], ["As", "4a", 0.0119, 0.4261, 0.4442], ["As", "4a", 0.0746, 0.3511, 0.1783], ["Se", "4a", 0.3071, 0.4932, 0.2112], ["Se", "4a", 0.3431, 0.2189, 0.0012], ["Se", "4a", 0.3488, 0.0459, 0.7471], ["Se", "4a", 0.3921, 0.1241, 0.4842]]}}, "values": {"volume_Å3_per_atom": 32.23, "density_g_per_cm3": 3.5, "formation_energy_eV_per_atom": -0.721, "band_gap_eV": 1.9, "least_direct_gap_eV": 1.95, "magnetic_order": "none"}, "measured": ["Measured at an unlisted temperature: a = 7.750 Å, b = 10.576 Å, c = 12.627 Å and β = 107.87° (Sheldrick and Häusler, Zeitschrift für anorganische und allgemeine Chemie 561, 139, 1988; COD 1540955). The relaxed volume is 4.7% larger. In the measured cell, the relaxed fractional coordinates put every atom within 0.11 Å of its measured place."], "notes_on_the_results": {"notes": ["Relaxed KAsSe₂: space group Cc, 16 atoms in the primitive cell, 32.23 Å³ per atom, 3.50 g/cm³", "Neighbours: K1 has 7 Se at 3.41 to 3.91 Å and 2 As at 3.70 and 4.06 Å [1 more As at 4.38 Å]. K2 has 7 Se at 3.24 to 3.70 Å and 1 As at 3.91 Å [1 more As at 4.04 Å]. As1 has 3 Se (1 at 2.32 and 2 at 2.47 Å) and 1 K at 3.70 Å. As2 has 3 Se (1 at 2.34 and 2 at 2.48 Å) and 3 K (1 at 3.91, 1 at 4.06 and 1 at 4.18 Å). Se1 and Se2 have 1 As at 2.32 to 2.34 Å and 4 K at 3.24 to 3.54 Å. Se3 and Se4 have 2 As at 2.47 to 2.48 Å (97 to 101° apart) and 3 K at 3.34 to 3.91 Å.", "Formation energy: −0.721 eV per atom, from bcc K (space group Im-3m), grey As (space group R-3m) and trigonal Se (space group P3_121).", "Magnetism: no moments survive from a start with parallel spins.", "Band gap (LAK): 1.90 eV, indirect, from a point near k = (0, 0.44, 0) to the zone-boundary point k = (0, 1, 0). The least direct gap is 1.95 eV, at the zone-boundary point k = (0, 1, 0). Here k is in the reciprocal axes of the conventional cell."]}, "run_times": {"this_calculation": ["The learned potential PET-MAD, first guess at the structure, which DFT may not use (16 atoms): 12 s on 4 vCPUs (Intel Xeon).", "VASP, LAK single point (16 atoms, 12 k-points, spin-polarised, light settings): 4.4 min on 4 vCPUs (AMD EPYC).", "VASP, LAK single point (16 atoms, 45 k-points): 2.7 min on 16 vCPUs (AMD EPYC).", "The learned potential PET-OMat, finite-difference Hessian to precondition DFT's relaxation (16 atoms): 15 s on 4 vCPUs (Intel Xeon).", "VASP, LAK relaxation (16 atoms, 12 k-points, 5 steps): 5.3 min on 16 vCPUs (AMD EPYC).", "VASP, LAK single point with band energies (16 atoms, 24 k-points, bands at 84 k-points): 10 min on 16 vCPUs (AMD EPYC).", "Together these used 5.2 vCPU-hours."]}}